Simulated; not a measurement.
{"formula": "BaMn3(PO4)3", "space_group": "Imma", "property": "effective masses", "method": {"name": "r²SCAN+U without spin–orbit coupling or phonons, as the bare bands' conductivity masses, averaged over each edge's carriers at 300 K", "program": "The DFT code and BoltzTraP2 26.3.1"}, "notes": ["A carrier's mass is the harmonic mean over directions.", "The distance to the next band is the least at one k-point, among the states within 0.1 eV of the edge.", "A density-of-states mass is that of one band with both spins which would hold as many carriers.", "The moments are held in their order, which a real crystal may have lost at 300 K. Another order, even of nearly the same energy, can halve or double a heavy mass.", "Values are capped at 50 mₑ. A heavier mass is only rough, and the interpolation's noise can make it far too light.", "These masses can depend strongly on the U, and with the same U two codes differed by a quarter in one of our tests. Real carriers in such a crystal may hop as small polarons, which are left out.", "Coordinates of k are in the reciprocal axes of the conventional cell.", "The remaining notes are on the crystal's structure and ground state.", "In our tests on oxides of divalent Mn or Ni, the gap in r²SCAN with a U was mostly too narrow, by up to 1.8 eV.", "r²SCAN+U can choose the wrong magnetic order, or give one to a crystal that really has none."], "caution": "Some of these results are doubtful; see the notes after them.", "structure": {"cell": {"a": 10.407, "b": 14.005, "c": 6.729}, "sites": [["Ba", "4e", 0, 0.25, 0.3871], ["Mn", "4a", 0, 0, 0], ["Mn", "8g", 0.25, 0.6322, 0.25], ["P", "4e", 0, 0.25, 0.8995], ["P", "8g", 0.25, 0.0707, 0.25], ["O", "8h", 0, 0.1598, 0.0263], ["O", "8i", 0.1183, 0.25, 0.7581], ["O", "16j", 0.1381, 0.0018, 0.7999], ["O", "16j", 0.2113, 0.1304, 0.4287]], "relaxed_in": "r²SCAN+U (U = 1.7 eV on Mn)", "starting_structure": "a measured one from the Crystallography Open Database"}, "values": {"electron_mass_mₑ": 1.3, "electron_masses_by_direction_mₑ": {"along a": 0.81, "along c": 0.99, "along b": "over 50"}, "electron_density_of_states_mass_mₑ": 1.6, "effective_density_of_conduction_states_at_300_K_per_cm3": 5.3e+19, "conduction_bottom_at": "zone-boundary point k = (0, 1, 0)", "distance_to_the_next_conduction_band_of_its_spin_eV": 0.66, "distance_to_the_conduction_bottom_of_the_other_spin_eV": 2.95, "hole_mass_mₑ": 4.6, "hole_masses_by_direction_mₑ": {"along b": 3.6, "along c": 4.8, "along a": 5.8}, "hole_density_of_states_mass_mₑ": 2.5, "effective_density_of_valence_states_at_300_K_per_cm3": 9.7e+19, "valence_top_at": "zone-boundary point k = (0, 1, 0)", "distance_to_the_next_valence_band_of_its_spin_eV": 0.0, "distance_to_the_valence_top_of_the_other_spin_eV": 1.35}, "ground_state": {"method": "r²SCAN+U", "program": "dft", "energy_above_hull_meV_per_atom": 0, "magnetic_order": "ferromagnetic", "kind_of_order_is_decided_in_this_method": false}, "notes_on_the_results": {"notes": ["Electrons, whose edge lies at the zone-boundary point k = (0, 1, 0): 0.81 mₑ along a, 0.99 along c and 500 along b, with a harmonic mean of 1.33. Their density-of-states mass, that of one band with both spins which would hold as many carriers as all their valleys do, is 1.64 mₑ. At the edge's own wavevector, the next band of its spin lies 0.88 eV higher. Among the states within 0.1 eV of the edge, that vertical distance falls to about 0.66 eV. The other spin's edge lies about 2.95 eV higher.", "The gap of these bands, 0.34 eV, is well under HSE06's, 1.37, but HSE06 can overstate the gaps of such compounds, so either may be the nearer.", "The real crystal may be a metal, without these band edges.", "The remaining notes are on the crystal's structure and ground state.", "The magnetic order is undecided, since the lowest states are too close to rank with confidence.", "The gap depends on the order: in r²SCAN+U and on the same k-points, another state, with opposed spins and no net moment, has a gap that is 0.09 eV wider."], "on_the_method": {"known_error": "We have no test on magnets or on bands as narrow as its holes', whose masses depend strongly on the functional and the U, and whose real carriers often hop as small polarons."}}, "run_times": {"this_property": ["r²SCAN+U single point with band energies, 7 runs (38 atoms, 96 k-points, spin-polarised): from 43 s (bands at 24 k-points) to 2.2 min (bands at 252 k-points) on 16 vCPUs (AMD EPYC), summing to 11 min.", "BoltzTraP2, band interpolation and Boltzmann transport (38 atoms, 10 bands, 388 irreducible k-points): 4 s on 4 vCPUs (Intel Xeon).", "Together these used 3.0 vCPU-hours."]}}